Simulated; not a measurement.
{"property": "binding of a point defect to a dislocation", "host": "AlN", "host_structure": "wurtzite", "dislocation": "threading edge (a-type) dislocation", "burgers_vector": "1/3⟨11-20⟩, 3.11 Å long", "line": "[0001]", "glide_plane": "{1-100}", "form": "4 ring (rings as seen along the line)", "defect": "S in place of N", "series": ["Substitutes for N, and its vacancy, at the threading edge (a-type) dislocation (4 ring) in AlN, by defect", "S in place of N at the dislocations of AlN, by dislocation"], "definition": "The defect's energy in the perfect crystal less that at its best place found at the core, each over the same cell without it, so that a positive value means attraction. The defect is defined by the atoms added and removed, and may take any shape. The main value has the Fermi level at the middle of each method's own gap, and on each side the charge that HSE06 makes stable there, among those found. The cores' own bands keep their filling.", "cell": "A periodic cell of 680 atoms, 10.0 Å long along the line, has two straight dislocations of opposite sign. Each lies 18 Å from the nearest other, and the cell was strained to cancel its mean stress, except along the line. One dislocation takes the defect.", "method": "Plane-wave PAW DFT in our DFT code, at 0 K, with no vibrations or spin–orbit coupling. Every run has a cutoff of 330 eV (the middle of its fade, and below the program's default for many elements) and Gaussian smearing of 0.01 eV. r²SCAN relaxed the structures, at its own lattice. The values in HSE06 and a dielectric-dependent r²SCAN hybrid (23.6% exact exchange, which is 1/ε∞ in r²SCAN) are single points on those. Each supercell's energy follows our DFT code's search for lower electronic states, magnetic ones included. The reference is a perfect supercell of 672 atoms with the same length along the line. Forces are under 0.02 eV/Å, at the k-point (¼, ¼, ¼). Charged cells have Kumagai and Oba's correction, with r²SCAN's static permittivity (a mean of 8.2), and the two cells are aligned by the potential at the atoms farthest from the cores. A charge counts only where our own test finds its carriers bound to the defect, and not spread through the cell or along a core. A carrier that only a hybrid's own relaxation would trap is missed.", "search": "At the core the learned potential PET-MAD made 62 relaxations, from unlike sites and from random leaps. At each charge of the main search another learned potential relaxed 41 starts. DFT relaxed 15 structures: the lowest of those and some sites picked for their strain or bonding, and at other charges its own lowest. The perfect crystal was searched likewise, with 3 in DFT.", "known_errors": "This kind of calculation missed its small check against measurements. In Si, r²SCAN binds neutral O 44% and neutral B 90% more strongly than measured, and neutral Au 53% more weakly, though measurements average over sites. A weaker check of sites, mostly against images of nitride alloys, passed with 9 of 10: in eight cases in GaN, AlN and diamond (four from one experiment) r²SCAN puts the solute on the observed side of the core, as its size alone would, and in GaN it picks the dislocation that gathers more Al, but not the one that gathers more Mg. Binding energies in other hosts, and the charge levels, are unchecked. In 15 repeats, a cell with 1.8 times the atoms changed r²SCAN's binding by 0.025 eV (3%) on average, and by up to 0.08 eV (20%) for a charged dopant in GaAs. In 5, a longer line changed it by 0.016 eV (1%) on average. In 29 random cases, two searches from different seeds, one twice as wide and neither with exchanges of atoms, gave main values within 0.05 eV in 25. For a vacancy and an interstitial in SiC they differed by 0.6 and 0.7 eV (19 and 66%). In 6 cases the energy at some charge differed by over 0.1 eV, so the other charges and the levels are less sure. On 67 bindings in 14 semiconductors, r²SCAN in VASP differed by 0.024 eV (2%) on average, and at most by 0.18 eV (43%), for Cu in InP. That leaves out five in which VASP ended in another spin state, and those in which it gave no value. In 58 tests of r²SCAN, PBEsol and RPBE on small cells, these settings gave forces within 0.5% of those at 600 eV with the default cores.", "doubts": ["Some of these results are doubtful; see the notes after them."], "charge": {"at_the_core": 1, "in_the_perfect_crystal": 1}, "binding_energy_eV": {"r²SCAN": 2.52, "HSE06": 2.46, "dielectric-dependent r²SCAN hybrid": 2.47}, "agreement": "All find attraction. They span 0.06 eV, or 2% of their mean size.", "by_charge": {"+1": {"r²SCAN at the core": "5 Al + 1 N at 2.43–3.00 Å, 0.0 μB", "r²SCAN in the perfect crystal": "4 Al at 2.21–2.26 Å, 0.0 μB", "binding_eV": {"r²SCAN": 2.52, "HSE06": 2.46}}, "0": {"r²SCAN at the core": "5 Al + 1 N at 2.42–3.01 Å, 1.0 μB", "r²SCAN in the perfect crystal": "leaves electrons in a band"}, "−1": {"r²SCAN at the core": "5 Al + 1 N at 2.45–3.04 Å, 0.0 μB, but not stable while the clean core is neutral, so the core itself may hold these carriers", "r²SCAN in the perfect crystal": "leaves electrons in a band"}, "−2": {"r²SCAN at the core": "5 Al at 2.29–2.74 Å, 1.0 μB, but not stable while the clean core is neutral, so the core itself may hold these carriers", "r²SCAN in the perfect crystal": "not calculated"}}, "charge_levels": {"about": "Transitions between the charges that count, in eV above the perfect crystal's valence edge, so with no shallow, hydrogen-like ones. HSE06 has only the charges that r²SCAN makes stable in or near its gap, at the core or in the crystal. The core's are given only within the window in which the clean core stays neutral, as judged by the clean array's bands and by opening a bond to trap two carriers, with like trials of one. Here it's narrowed by a deeper trap, which separate runs found by relaxing a guest's charged form without the guest.", "r²SCAN": {"crystal's_gap": 4.91, "in_the_perfect_crystal": "none found", "window": [0.56, 3.09], "at_the_core": {"+1/0": 2.71}, "binding_eV_with_the_Fermi_level_at_the_window's_ends": [2.52, 2.9]}, "HSE06": {"crystal's_gap": 5.59, "in_the_perfect_crystal": "none found", "window": [0.63, 3.72], "at_the_core": {"+1/0": 3.34}, "binding_eV_with_the_Fermi_level_at_the_window's_ends": [2.46, 2.84]}}, "by_place": {"about": "r²SCAN's binding at each unlike place that it relaxed, with the charge +1 there and in the perfect crystal.", "columns": ["x from the core's middle (Å)", "y", "the clean site's volume (% over the crystal's)", "nearest atoms", "binding (eV)"], "rows": [[0.0, 0.5, 16.3, "5 Al + 1 N at 2.43–3.00 Å", 2.52], [-1.7, 1.4, 10.7, "4 Al + 1 N at 2.22–2.75 Å", 2.37], [1.6, 1.3, 9.7, "4 Al + 1 N at 2.23–2.74 Å", 2.26], [11.7, -1.6, -0.8, "4 Al at 2.20–2.25 Å", -0.17, "between the dislocations"], [0.0, -2.6, -9.5, "4 Al at 2.13–2.23 Å", -1.23]]}, "structures_in_r²SCAN": {"about": "Of the main states. Atoms are given in Å from the guest, with z along the line, and at the core y normal to {1-100}. The crystal's nearest neighbours are 1.89 Å apart. A Löwdin charge depends on its basis, and suits only a comparison of the two places.", "clean_core": {"period_ang": 4.98, "in_4.98_ang_of_line": {"rings_of_3_4_5_or_7_atoms": {"4": 2}, "atoms_without_their_four_usual_neighbours": {"Al bonded to 5 N": 1, "N bonded to 5 Al": 1}}, "shortest_and_longest_bonds_ang": {"Al–N": [1.82, 2.23]}, "least_and_greatest_bond_angle_deg": [71, 149]}, "at_the_core": {"ang_from_the_core's_middle": 0.5, "side": "away from the extra half-plane (stretched)", "clean_site's_Voronoi_volume_percent_over_the_crystal's": 16.3, "clean_site's_neighbours": {"Al": 5}, "electron's_potential_energy_at_the_clean_site_over_the_far_atoms'_eV": -0.99, "nearest_atoms": "5 Al + 1 N at 2.43–3.00 Å", "ang_off_its_site": 0.18, "host_atoms_that_moved_over_0.3_bonds": 0, "Lowdin_charge_e": -0.26, "moment_added_to_the_cell_muB": 0.0, "charge_correction_eV": 0.05, "atoms": ["S 0.00 0.00 0.00", "Al 0.24 -0.31 -2.40", "Al -1.25 -1.95 0.75", "Al 2.06 1.07 0.72", "Al -2.16 1.16 0.73", "Al 1.38 -2.05 0.69", "N 0.03 -3.00 -0.01", "Al 0.41 -0.36 3.13", "N 1.84 0.92 -2.49", "N 1.72 2.78 0.05", "N -1.20 -1.73 -2.54", "N -1.18 -1.73 2.57", "N 1.87 0.91 2.58", "N -1.79 2.86 0.04", "N -2.01 1.04 -2.50"]}, "in_the_perfect_crystal": {"nearest_atoms": "4 Al at 2.21–2.26 Å", "ang_off_its_site": 0.03, "host_atoms_that_moved_over_0.3_bonds": 0, "Lowdin_charge_e": -0.24, "moment_added_to_the_cell_muB": 0.0, "charge_correction_eV": 0.06, "atoms": ["S 0.00 0.00 0.00", "Al -1.81 1.04 0.74", "Al 1.81 1.04 0.74", "Al 0.00 -2.09 0.74", "Al 0.00 0.00 -2.26", "N 0.00 -1.84 -2.51", "N 1.59 0.92 -2.51", "N -1.59 0.92 -2.51", "Al 0.00 0.00 3.12", "N 1.58 0.91 2.58", "N -1.58 0.91 2.58", "N 0.00 -1.83 2.58", "N 3.17 0.01 0.04", "N 1.58 -2.74 0.04", "N -3.17 0.01 0.04", "N -1.59 2.74 0.04", "N 1.59 2.74 0.04", "N -1.58 -2.74 0.04"]}}, "notes_on_the_results": {"doubts": ["With the guest replaced by N again, the dislocation relaxed up to 0.46 eV below the clean cell in r²SCAN. In every method such a fall is taken off the binding of each state whose core has changed in that way, which for the main one is 0.23 eV in r²SCAN, 0.29 eV in HSE06 and 0.58 eV in the dielectric-dependent r²SCAN hybrid. A state that is only about halfway there is unsure by the whole fall, and a level includes any difference between its two charges' falls.", "Atoms over two bonds from the defect moved by up to 0.5 Å, so the core has shifted or been rebuilt, and the value holds for one defect in each 10 Å of line."]}, "run_times": ["r²SCAN relaxation of the host alone in the dipole's cell, with a search for lower electronic states, in our DFT code (680 atoms): 462 s on 16 vCPUs (AMD EPYC).", "a search of a defect's sites and shapes, with the learned potential PET-MAD, 2 runs (672 to 680 atoms): 268 to 294 s each on 16 vCPUs (AMD EPYC).", "r²SCAN relaxation of the defect in the dipole's cell, with a search for lower electronic states, in our DFT code, 15 runs (680 atoms): 22 to 77 s each on one H100.", "relaxations with a learned potential, and not DFT, 7 runs (672 to 680 atoms): 5 to 21 s each on one shared H100.", "r²SCAN relaxation of the host after the guest has left, in the dipole's cell, with a search for lower electronic states, in our DFT code, 7 runs (680 atoms): 25 to 31 s each on one H100.", "HSE06 single point of the defect in the dipole's cell, with a search for lower electronic states, in our DFT code, 4 runs (680 atoms): 39 to 40 s each on one H100.", "HSE06 single point of the host alone in the dipole's cell, with a search for lower electronic states, in our DFT code (680 atoms): 38 s on one H200.", "HSE06 single point of the host after the guest has left, in the dipole's cell, with a search for lower electronic states, in our DFT code (680 atoms): 40 s on one H100.", "r²SCAN relaxation of carriers that the clean core traps, in the dipole's cell, with a search for lower electronic states, in our DFT code, 4 runs (680 atoms): 784 to 5,592 s each on 16 vCPUs (AMD EPYC, Intel Xeon).", "r²SCAN relaxation of the host after the guest has left, in the dipole's cell, with a search for lower electronic states, in our DFT code (680 atoms): 2,333 s on 16 vCPUs (Intel Xeon).", "HSE06 single point of carriers that the clean core traps, in the dipole's cell, with a search for lower electronic states, in our DFT code (680 atoms): 1,411 s on 32 vCPUs (Intel Xeon).", "HSE06 single point of the host after the guest has left, in the dipole's cell, with a search for lower electronic states, in our DFT code (680 atoms): 1,830 s on 32 vCPUs (Intel Xeon).", "dielectric-dependent r²SCAN hybrid single point of the defect in the dipole's cell, with a search for lower electronic states, in our DFT code (680 atoms): 54 s on one H100.", "dielectric-dependent r²SCAN hybrid single point of the host alone in the dipole's cell, with a search for lower electronic states, in our DFT code (680 atoms): 60 s on one H200.", "dielectric-dependent r²SCAN hybrid single point of the host after the guest has left, in the dipole's cell, with a search for lower electronic states, in our DFT code (680 atoms): 53 s on one H100.", "r²SCAN relaxation of the host alone in the perfect supercell, with a search for lower electronic states, in our DFT code (672 atoms): 371 s on 16 vCPUs (AMD EPYC).", "r²SCAN relaxation of the defect in the perfect supercell, with a search for lower electronic states, in our DFT code, 3 runs (672 atoms): 23 to 38 s each on one H100.", "HSE06 single point of the defect in the perfect supercell, with a search for lower electronic states, in our DFT code (672 atoms): 41 s on one H100.", "HSE06 single point of the host alone in the perfect supercell, with a search for lower electronic states, in our DFT code (672 atoms): 45 s on one H200.", "dielectric-dependent r²SCAN hybrid single point of the defect in the perfect supercell, with a search for lower electronic states, in our DFT code (672 atoms): 59 s on one H100.", "dielectric-dependent r²SCAN hybrid single point of the host alone in the perfect supercell, with a search for lower electronic states, in our DFT code (672 atoms): 54 s on one H200."]}